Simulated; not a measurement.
{"formula": "CaCu3Sn4O12", "space_group": "Im-3", "property": "surface energy and band edges", "of": {"face": "(2 1 1)", "terminations": ["O, with O at 0.24 Å and O at 0.56 Å beneath it as cut", "O, with O at 0.29 Å and Cu2Sn2O2 at 0.47 Å beneath it as cut"]}, "method": {"name": "r²SCAN on a slab", "program": "dft"}, "notes": ["The cut breaks 11.1 Sn–O (2.06 Å), 7.0 Ca–O (2.70 Å) and 4.2 Cu–O (1.97 Å) bonds per nm², for the two new faces together.", "The slab's two sides differ, so its energy and stress are their means, and any pair of numbers is in the order of the terminations.", "The slab is bare and stoichiometric. A learned potential (PET-OMat) chose its cut.", "The values leave out spin–orbit coupling.", "The remaining notes are on the crystal's structure and ground state.", "r²SCAN can choose the wrong magnetic order, or give one to a crystal that really has none."], "caution": "Some of these results are doubtful; see the notes after them.", "structure": {"cell": {"a": 7.664}, "sites": [["Ca", "2a", 0, 0, 0], ["Cu", "6b", 0, 0.5, 0.5], ["Sn", "8c", 0.25, 0.25, 0.25], ["O", "24g", 0, 0.1707, 0.3075]], "relaxed_in": "r²SCAN", "starting_structure": "a calculated one from the Materials Project", "slab": {"atoms": 120, "thickness_A": 18.8, "surface_cell": {"a": 6.64, "b": 10.84, "gamma": 90.0}}}, "values": {"mean_surface_energy_J_per_m2": null, "ionisation_energy_eV": null, "electron_affinity_eV": null}, "ground_state": {"method": "r²SCAN", "program": "dft", "energy_above_hull_meV_per_atom": 34, "magnetic_order": "ferromagnetic"}, "notes_on_the_results": {"notes": ["As cut, the slab has an electric field inside, from a polar cut or from charge that passes between its sides, and it wasn't relaxed. Another termination of this face needn't have one. Such a field tilts a slab's levels, and makes its energy depend on its thickness. So its figures are unreliable, and none is given as a value.", "The remaining notes are on the crystal's structure and ground state.", "Without a U, the gap in r²SCAN of a compound with moments on an open d shell can be several times too narrow."], "on_the_method": {"known_error": "None applies, since it gives no value."}}, "run_times": {"this_property": ["The learned potential PET-OMat, first guess at the structure, which DFT may not use (20 atoms): 10 s on 4 vCPUs (AMD EPYC).", "The learned potential PET-OMat, screening and relaxations of candidate slabs, 4 runs: from 97 s (at most 96 atoms, 1 face) to 12 min (at most 200 atoms, 5 faces) on 16 vCPUs, summing to 18 min.", "r²SCAN single point, 17 runs (spin-polarised): from 26 s (40 atoms, 9 k-points, cell with vacuum) to 13 min (80 atoms, 45 k-points, cell with vacuum) on 16 vCPUs (AMD EPYC), summing to 57 min.", "r²SCAN single point, 5 runs (20 atoms, spin-polarised): from 26 s (64 k-points) to 83 s (175 k-points) on 4 vCPUs (AMD EPYC), summing to 4.0 min.", "r²SCAN single point, 3 runs (120 atoms, 45 k-points, spin-polarised, cell with vacuum): 14 to 16 min each on 32 vCPUs (AMD EPYC), summing to 45 min.", "r²SCAN relaxation in a fixed cell, 6 runs (spin-polarised, cell with vacuum): from 64 s (40 atoms, 9 k-points, 8 steps) to 14 min (80 atoms, 24 k-points, 9 steps) on 16 vCPUs (AMD EPYC), summing to 25 min.", "r²SCAN relaxation in a fixed cell (120 atoms, 24 k-points, spin-polarised, cell with vacuum, 14 steps): 19 min on 32 vCPUs (AMD EPYC).", "r²SCAN single point with band energies, 2 runs (spin-polarised, cell with vacuum): 2.3 min (60 atoms, 25 k-points, bands at 13 k-points) and 4.8 min (100 atoms, 16 k-points, bands at 16 k-points) on 16 vCPUs (AMD EPYC).", "r²SCAN single point with band energies (20 atoms, 32 k-points, bands at 1 k-point, spin-polarised): 11 s on 4 vCPUs (AMD EPYC).", "r²SCAN single point with band energies (120 atoms, 45 k-points, bands at 17 k-points, spin-polarised, cell with vacuum): 18 min on 32 vCPUs (AMD EPYC).", "HSE06 single point (20 atoms, 32 k-points, spin-polarised): 65 s on 16 vCPUs (Intel Xeon).", "HSE06 single point, 2 runs (9 k-points, spin-polarised, cell with vacuum): 3.1 min (40 atoms) and 8.1 min (60 atoms) on 16 vCPUs (AMD EPYC).", "HSE06 single point (80 atoms, 8 k-points, spin-polarised, cell with vacuum): 11 min on 32 vCPUs (AMD EPYC).", "Together these used 81 vCPU-hours.", "These runs were for 5 cuts of its faces together."]}}